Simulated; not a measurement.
{"formula": "BiZnInF6", "space_group": "P312", "property": "relaxed structure and formation energy", "method": {"name": "r²SCAN", "program": "dft", "known_error": "On oxides and halides in our tests, it missed measured formation enthalpies by 0.07 eV per atom and volumes by 1% on average. Its competing phases and elements may have used one too. Put on one zero, their energies agreed within 0.13 meV per atom in nine of ten, but about one magnetic run in fifty ended in another state."}, "notes": ["A learned potential took the relaxation's first steps, and DFT finished it. No distortion of lower symmetry was looked for, except any that an order of spins or orbitals brings, so the crystal may be unstable against one.", "The values with spin–orbit coupling rest on a further run, with no atom moved. All the others leave it out. In our tests on four compounds of Pb, formation energies lay 0.12 eV per atom below measured enthalpies on average without the coupling, and 0.03 below with it.", "The hull is built from a list of measured and predicted phases of these elements, in the same method. Most of those were relaxed by a learned potential and then loosely by DFT, which in a few left the potential's cell as it was.", "Without spin–orbit coupling, which lowers free atoms of Tl, Pb, Bi and Po, the cohesive energy is too high.", "Through its 6 F, Bi shares edges with 3 Zn, and corners with 6 In. Through its 6 F, Zn shares edges with 3 Bi, and corners with 6 In. Through its 6 F, In shares corners with 6 Bi and 6 Zn.", "Our list of phases has no other structure of this formula, so none was compared.", "Without spin–orbit coupling, the gap in r²SCAN of a compound of Pb, Bi or Po can be far wider than the real one, as it is in PbTe and Bi₂Te₃.", "With spin–orbit coupling a gap in r²SCAN is usually too narrow, so it needn't be nearer the real one than the gap without."], "values": {"formation_energy_eV_per_atom": -2.319, "energy_above_hull_meV_per_atom": 178, "cohesive_energy_eV_per_atom": 3.59, "band_gap_eV": 3.68, "gap_is_direct": false, "least_direct_gap_eV": 3.8, "density_g_per_cm3": 5.03, "volume_Å3_per_atom": 18.45, "magnetic_order": "none", "formation_energy_with_spin_orbit_eV_per_atom": -2.252, "band_gap_with_spin_orbit_eV": 2.88, "least_direct_gap_with_spin_orbit_eV": 3.0, "dimensions_of_bonding": 3, "is_polar": false, "nearest_neighbours_Å": {"Zn–F": 2.04, "Bi–F": 2.27, "In–F": 2.77}, "neighbours": {"Bi": "6 F at 2.27 Å [BiF₆ octahedron, angles 73 to 97°]", "Zn": "6 F at 2.04 Å [ZnF₆ octahedron, angles 82 to 94°]", "In": "6 F at 2.77 Å [InF₆ octahedron, angles 87 to 97°]", "F": "1 Zn at 2.04 Å, 1 Bi at 2.27 Å (Zn–F–Bi 103°) and 1 In at 2.77 Å"}, "shortest_distances_of_other_pairs_Å": {"Bi–Zn": 3.37}, "lowest_mixture_of_other_formulas": [{"formula": "InF3", "space_group": "R-3c", "share_of_atoms": 0.444, "formation_energy_eV_per_atom": -2.804, "structure_is_from": "the Materials Project"}, {"formula": "ZnF2", "space_group": "P4_2/mnm", "share_of_atoms": 0.333, "formation_energy_eV_per_atom": -2.591, "structure_is_from": "the Materials Project"}, {"formula": "BiF3", "space_group": "Pnma", "share_of_atoms": 0.148, "formation_energy_eV_per_atom": -2.612, "structure_is_from": "the Materials Project"}, {"formula": "Bi", "share_of_atoms": 0.074}], "energy_above_that_mixture_meV_per_atom": 178}, "structure": {"cell": {"a": 5.84, "c": 5.622}, "sites": [["Bi", "1a", 0, 0, 0], ["Zn", "1c", "1/3", "2/3", 0], ["In", "1f", "2/3", "1/3", 0.5], ["F", "6l", 0.0571, 0.3625, 0.2019]], "relaxed_in": "r²SCAN", "before_relaxation": {"source": "a calculated one from the Alexandria database", "space_group": "P312", "cell": {"a": 5.923, "c": 5.687}, "sites": [["Bi", "1a", 0, 0, 0], ["Zn", "1c", "1/3", "2/3", 0], ["In", "1f", "2/3", "1/3", 0.5], ["F", "6l", 0.0562, 0.359, 0.2028]]}}, "notes_on_the_results": {"notes": ["The formation energy is relative to rhombohedral Bi, hcp Zn, tetragonal In and F₂ molecules.", "No moments survive from a start with parallel spins.", "The band gap is indirect, from a point near k = (0.66, −0.33, 0.23) to a point near k = (0.44, 0.11, 0.44). The least direct gap lies at a point near k = (0.65, −0.33, 0.09). Here k is in the reciprocal axes of the conventional cell."]}, "run_times": {"relaxation_and_ground_state": ["The learned potential PET-MAD, first guess at the structure, which DFT may not use (9 atoms): 17 s on 4 vCPUs (AMD EPYC).", "r²SCAN single point, 2 runs (9 atoms, 4×4×4 k-mesh): 10 s and 12 s (spin-polarised) on 4 vCPUs (AMD EPYC).", "r²SCAN relaxation (9 atoms, 4×4×4 k-mesh, 7 steps): 17 s on 4 vCPUs (AMD EPYC).", "r²SCAN relaxation (9 atoms, 7×7×7 k-mesh, 2 steps): 10 s on 16 vCPUs (AMD EPYC).", "r²SCAN single point with band energies, 3 runs (9 atoms, 4×4×4 k-mesh): from 16 s (bands at 68 k-points) to 17 s (bands at 54 k-points) on 4 vCPUs (AMD EPYC), summing to 49 s.", "r²SCAN+SOC single point with band energies (9 atoms, 4×4×4 k-mesh, bands at 12 k-points): 21 s on 4 vCPUs (AMD EPYC).", "r²SCAN+SOC single point with band energies (9 atoms, 4×4×4 k-mesh, with a search for the band edges over many further k-points): 13 s on 16 vCPUs (Intel Xeon).", "Together these used 15 vCPU-minutes."]}}